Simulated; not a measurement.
{"formula": "KHgAuSe2", "space_group": "P2/c", "property": "effective masses", "method": {"name": "r²SCAN+rVV10 without spin–orbit coupling or phonons, as the bare bands' conductivity masses, averaged over each edge's carriers at 300 K", "program": "The DFT code and BoltzTraP2 26.3.1", "known_error": "In our tests against HSE06 with spin–orbit coupling, r²SCAN's mean masses were 8% off for the electrons of 12 semiconductors and 13% off for the holes of nine, which were mostly too light."}, "notes": ["A carrier's mass is the harmonic mean over directions.", "The distance to the next band is the least at one k-point, among the states within 0.1 eV of the edge.", "Spin–orbit coupling on its heavy atoms can change the masses markedly.", "Coordinates of k are in the reciprocal axes of the conventional cell.", "The remaining notes are on the crystal's structure and ground state.", "The gap in r²SCAN+rVV10 is typically 20 to 30% too narrow, by our tests."], "structure": {"cell": {"a": 6.861, "b": 5.669, "c": 7.539, "beta": 105.8}, "sites": [["K", "2e", 0, 0.3069, 0.25], ["Hg", "2f", 0.5, 0.0157, 0.25], ["Au", "2b", 0.5, 0.5, 0], ["Se", "4g", 0.2462, 0.1919, 0.9417]], "relaxed_in": "r²SCAN+rVV10", "starting_structure": "a calculated one from the Alexandria database"}, "values": {"electron_mass_mₑ": 0.52, "electron_masses_by_direction_mₑ": {"at 2° from [101]": 0.29, "at 3° from [10−1]": 0.59, "along b": 1.7}, "electron_density_of_states_mass_mₑ": 0.98, "effective_density_of_conduction_states_at_300_K_per_cm3": 2.4e+19, "conduction_bottom_at": "near k = (0, 0.07, 0)", "distance_to_the_next_conduction_band_eV": 0.0, "hole_mass_mₑ": 0.71, "hole_masses_by_direction_mₑ": {"normal to the bc plane": 0.55, "along b": 0.67, "along c": 1.1}, "hole_density_of_states_mass_mₑ": 0.71, "effective_density_of_valence_states_at_300_K_per_cm3": 1.5e+19, "valence_top_at": "zone-boundary point k = (0.5, 0.5, 0)", "distance_to_the_next_valence_band_eV": 0.66}, "ground_state": {"method": "r²SCAN+rVV10", "program": "dft", "energy_above_hull_meV_per_atom": 31, "magnetic_order": "none"}, "run_times": {"this_property": ["r²SCAN+rVV10 single point with band energies, 6 runs (10 atoms, 36 k-points): from 6 s (bands at 63 k-points) to 13 s (bands at 320 k-points) on 16 vCPUs (AMD EPYC), summing to 54 s.", "r²SCAN+rVV10 single point with band energies (10 atoms, 36 k-points, bands at 1 k-point): 5 s on 4 vCPUs (AMD EPYC).", "BoltzTraP2, band interpolation and Boltzmann transport (10 atoms, 3 bands, 717 irreducible k-points): 21 s on 4 vCPUs (AMD EPYC).", "Together these used 16 vCPU-minutes."]}}